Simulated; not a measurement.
{"formula": "Eu2GeOsO8", "space_group": "C2", "property": "lattice thermal conductivity", "of": {"temperature_K": 600}, "method": {"name": "the phonons' Boltzmann equation with three-phonon, four-phonon and isotope scattering but none by electrons or spins, and wave-like tunnelling between branches, on forces from r²SCAN", "program": "The DFT code, phono3py 4.13 and FourPhonon 1.3, with our own scripts for the force constants", "known_error": "In our test on six metals, against the lattice's part in published calculations that have the electrons' scattering, three came within 15% and three were about 2 to 4 times too high, and four carbides and nitrides that we checked for their high values were 4 to 9 times too high."}, "notes": ["The crystal is taken as perfectly ordered, and any mixing of its elements on one kind of site, as in a solid solution, would usually lower the conductivity, and greatly if their masses differ widely.", "The conductivity is a mean over directions, for the perfect lattice as it is at 0 K, whether or not that survives to this temperature.", "The force constants were fitted to the forces in 68 randomly displaced supercells, without the long-range forces of Born charges, which need a gap.", "The forces are those of the ferromagnetic state that was calculated, at 0 K. Heat that the spins carry is left out, and so is their scattering of phonons. That scattering would lower the lattice's part, above all where the spins are disordered.", "In r²SCAN the crystal has no gap, or one of under 0.1 eV. Heat that electrons carry, which is most of a good metal's, is left out, and so is their scattering of phonons. In our test, InAs, InSb and black phosphorus, whose calculated gaps are under 0.1 eV, came within 13% of their measured conductivities. Cu, TiC and θ-TaN came within 15% of the lattice's part in published calculations that have that scattering, but W was 4 times as high. Al was about 2 to 3.5 times as high as published even without it. TiN, HfN, TaC and NbC, which were checked for their high values, were 4 to 9 times as high as published lattice parts.", "The strongest bonds set the cubic forces' share, which says little of a loosely held atom.", "The carriers' medians are weighted by the heat that each mode carries, and that of the free path needn't be the product of the other two. These medians follow whichever modes still carry the heat, so more scattering can raise them.", "Branches are counted from the lowest at each wavevector.", "The phonons' mesh has 770 wavevectors, and a listed mode's share of the heat is that of all its equivalent wavevectors together. The modes nearest Γ also stand for the longer waves that the mesh misses, so their shares, and those of the lowest frequencies, depend on the mesh.", "Tunnelling between branches is in the conductivity, and is left out of the shares of the heat and of the medians.", "An element's sites are numbered in the order in which the structure lists them.", "The heat capacity and the diffusivity too are the vibrations' alone.", "The supercells' electrons are smeared by 0.2 eV, which weakens any anomaly that comes from the Fermi surface.", "Wavevectors q are in the reciprocal axes of the conventional cell. After ≡ comes the shortest equivalent one.", "The values leave out spin–orbit coupling.", "The remaining notes are on the crystal's structure and ground state.", "r²SCAN can make the volume of a compound of divalent Eu 5% too small. It also binds trivalent Eu too weakly, by about 0.6 eV for each Eu atom beyond its usual error, in our test against measurement.", "r²SCAN can give a metal moments that are too large, or that the real one lacks, and can choose the wrong order."], "caution": "Some of these results are doubtful; see the notes after them.", "values": {"conductivity_W_per_m_K": 2.0, "conductivity_by_axis_W_per_m_K": {"a": 2.2, "b": 1.7, "c": 2.3}, "principal_conductivities_W_per_m_K": [1.7, 1.9, 2.4], "isotopically_pure_conductivity_W_per_m_K": 2.0, "conductivity_in_100_nm_grains_W_per_m_K": 1.7, "conductivity_by_axis_within_one_100_nm_grain_W_per_m_K": {"a": 1.9, "b": 1.4, "c": 2.0}, "frequency_below_which_heat_is_carried_in_100_nm_grains_cm-1": {"50%": 62, "90%": 147}, "percent_of_heat_by_the_lowest_three_branches_in_100_nm_grains": 75, "lattice_thermal_diffusivity_mm2_per_s": 0.66, "isochoric_heat_capacity_MJ_per_m3_K": 3.02, "heat_carriers": {"median_free_path_nm": 12, "median_speed_km_per_s": 2.5, "median_lifetime_ps": 4.1, "percent_of_heat_capacity_that_carries_half_the_heat": 0.76}, "frequency_below_which_heat_is_carried_cm-1": {"50%": 53, "90%": 133}, "percent_of_heat_by_frequency_cm-1": {"0 to 25": 10, "25 to 50": 35, "50 to 75": 27, "75 to 100": 10, "100 to 125": 6, "125 to 150": 4, "150 to 175": 1, "175 to 200": 1, "200 to 225": 1, "225 to 250": 1, "over 250": 5}, "percent_of_heat_by_branch": {"1": 24, "2": 29, "3": 26, "4": 3, "5": 2, "6": 3, "7 to 36": 12}, "modes_that_carry_the_most_heat": [{"branch": 3, "at": "q = (1/7, 0, −1/11)", "equivalent_wavevectors": 2, "frequency_cm-1": 38, "speed_km_per_s": 5.2, "lifetime_ps": 14, "percent_of_heat": 3.1}, {"branch": 3, "at": "q = (0, 1/5, 0)", "equivalent_wavevectors": 2, "frequency_cm-1": 27, "speed_km_per_s": 4.6, "lifetime_ps": 23, "percent_of_heat": 3.1}, {"branch": 3, "at": "q = (0, 0, 1/11)", "equivalent_wavevectors": 2, "frequency_cm-1": 43, "speed_km_per_s": 5.1, "lifetime_ps": 11, "percent_of_heat": 2.5}, {"branch": 3, "at": "q = (1/7, 0, 0)", "equivalent_wavevectors": 2, "frequency_cm-1": 44, "speed_km_per_s": 4.9, "lifetime_ps": 10, "percent_of_heat": 2.2}, {"branch": 3, "at": "q = (0, 1/5, 1/11)", "equivalent_wavevectors": 4, "frequency_cm-1": 52, "speed_km_per_s": 4.9, "lifetime_ps": 5.6, "percent_of_heat": 1.9}, {"branch": 1, "at": "q = (0, 0, 1/11)", "equivalent_wavevectors": 2, "frequency_cm-1": 19, "speed_km_per_s": 2.5, "lifetime_ps": 31, "percent_of_heat": 1.8}, {"branch": 2, "at": "q = (0, 1/5, 1/11)", "equivalent_wavevectors": 4, "frequency_cm-1": 26, "speed_km_per_s": 2.6, "lifetime_ps": 18, "percent_of_heat": 1.7}, {"branch": 2, "at": "q = (1/7, 1/5, −1/11)", "equivalent_wavevectors": 4, "frequency_cm-1": 29, "speed_km_per_s": 3.1, "lifetime_ps": 13, "percent_of_heat": 1.6}], "heat_capacity_weighted_anharmonic_linewidth_percent_of_frequency": 4.2, "cubic_forces_at_classical_thermal_displacements_percent_of_harmonic": 22, "four_phonon_percent_of_heat_carrying_phonons_scattering": 9, "tunnelling_percent_of_conductivity": 18}, "structure": {"cell": {"a": 7.064, "b": 11.393, "c": 4.95, "beta": 130.15}, "sites": [["Eu", "2a", 0, 0, 0], ["Eu", "2b", 0, 0.2722, 0.5], ["Ge", "2a", 0, 0.5166, 0], ["Os", "2b", 0, 0.7221, 0.5], ["O", "4c", 0.1308, 0.8308, 0.3953], ["O", "4c", 0.1576, 0.4302, 0.9105], ["O", "4c", 0.1985, 0.6023, 0.3983], ["O", "4c", 0.2304, 0.1781, 0.064]], "relaxed_in": "r²SCAN", "starting_structure": "a guess, made by putting other elements into another crystal's structure, and relaxing or resizing it with learned potentials"}, "ground_state": {"method": "r²SCAN", "program": "dft", "energy_above_hull_meV_per_atom": 0, "magnetic_order": "ferromagnetic", "kind_of_order_is_decided_in_this_method": false}, "notes_on_the_results": {"notes": ["The direction of the lowest principal value lies along b.", "The conductivity would be 8% higher without four-phonon scattering, and unchanged in the relaxation-time approximation.", "Our own correction for the longest sound waves, which phono3py's mesh samples poorly, gives 11% of the conductivity.", "The grains' walls are taken to scatter every phonon. The conductivity in grains includes 0.36 W/(m K) of tunnelling, which was calculated again with the walls' scattering added to the modes' widths. The values by axis within one grain include tunnelling.", "Tunnelling isn't calculated again for the mean values without four-phonon scattering and with one isotope of each element, but is held at 0.36 W/(m K).", "By the fitted force constants, the lowest optical mode at Γ is 98 cm⁻¹, moving the atoms mostly along c, with 86% of its kinetic energy on Eu (55% on Eu1 and 31% on Eu2); and the lowest mode of the waves that double the cell, at the zone-boundary point q = (1, 0, 0) ≡ (0, 1, 0), is 48 cm⁻¹, moving the atoms mostly along a, with 66% of its kinetic energy on Eu (39% on Eu2 and 26% on Eu1), 14% on O, 10% on Ge and 10% on Os. A mode can be low because its atoms are heavy, so these shares needn't show which atom is held most loosely.", "At 600 K its phonons are strongly damped. Heat then also shifts their frequencies, which is left out, and can change the value by a third or more.", "In its harmonic spectrum, by frozen waves, a mode at Γ or on the zone's boundary is too soft, beside the calculation's noise, to be sure of its frequency or that it's real.", "The remaining notes are on the crystal's structure and ground state.", "Its Eu has a moment of about 6 μB, which marks it as trivalent, or nearly so. The real trivalent ion has no moment in its ground state, since its orbital moment, which is left out here, cancels its spin. r²SCAN also puts its one empty majority-spin 4f level at or just above the Fermi level, which closes any real gap or makes it far too narrow.", "The magnetic order is undecided, since an order that lay near or below parallel spins in rougher runs has no final run on this structure.", "A distortion to a lower symmetry strains the crystal by up to 0.2% and shifts atoms by up to 0.01 Å, which is averaged out in the structure that is given.", "r²SCAN puts europium's filled 4f states too high, which often closes a gap, and then makes its magnetic order unreliable. In that functional the crystal's electrons nearly fill whole bands, so the real one may well be a semiconductor.", "The ground state leaves out spin–orbit coupling, which is strong on Os, and can change or remove the moments, and with them the order and any gap.", "A further run with spin–orbit coupling ended with markedly other moments than the ground state's, which may or may not be the coupling's doing."]}, "run_times": {"this_property": ["Drawing of randomly displaced supercells: 2 s on 4 vCPUs (AMD EPYC).", "r²SCAN single point, 74 runs (spin-polarised): from 2.3 min (72 atoms, 32 k-points) to 38 min (120 atoms, 24 k-points) on 16 vCPUs (Intel Xeon), summing to 11 h.", "phono3py and FourPhonon, phonon Boltzmann transport with three-phonon scattering and randomly sampled four-phonon processes, after a fit of force constants to given forces (12 atoms, 770 three-phonon q-points): 7.2 min on 16 vCPUs (AMD EPYC).", "Together these used 184 vCPU-hours."]}}